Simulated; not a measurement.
{"formula": "RbMnNpO6", "space_group": "P312", "property": "orbital make-up of the electronic states", "method": {"name": "r²SCAN+U (U = 1.7 eV on Mn and 1 eV on Np), with Löwdin's projections of the states", "program": "dft", "known_error": "We haven't tested it with a U on an f shell, and without a U another choice of orbitals often changes a share by 10 to 60% of itself, and typically moves a centre by 0.1 eV, or by 0.3 for an early metal's d and 0.7 for a metal's p."}, "notes": ["The DFT code projects the states on free atoms' orbitals, made orthogonal by Löwdin's method, and our own script averages over energy, so counts and shares are approximate.", "A shell's centre is the mean energy of the middle 80% of its filled states, over all its element's atoms, and its marks are the means around their 10% and 90% points. Its count includes its share of the bonds, so a formally empty shell has one too.", "What a shell has below the lowest energy that is counted, as in the 2s bands of N, O and F, is left out, so its count can be short.", "Energies are from the valence-band top, and states are counted down to −12 eV, or −17 for Rb 4p. A shell may have gaps between its marks, so its centre is a mean and needn't be a level. Weight in a distant band can pull a mark far out, and the centre too.", "The U lowers the filled states of the shell that it acts on and raises the empty ones, so these figures depend on its size.", "In reality the 5f states of Np are much changed by spin–orbit coupling and by correlation, which are left out, so their figures are only a rough guide.", "The shares of the highest filled and the lowest empty state are means over any states that are degenerate with them. Those within 0.3 eV can differ, since a flatter band nearby can outweigh that state.", "The rest of the states lies in shells that aren't named, such as most elements' outer s, or in no orbital, as between the atoms. Most metals' empty p shells aren't projected on, so their neighbours' counts and shares take in part of that weight.", "The d shell of Np is wide enough to take in part of the neighbours' states, so its weight in the filled states can be too high.", "These states are calculated without spin–orbit coupling, which would split Rb 4p.", "The remaining notes are on the crystal's structure and ground state.", "In our tests on oxides, the gap in r²SCAN with a U missed measured ones by 0.5 eV on average, and was about as often too wide as too narrow.", "With spin–orbit coupling a gap in r²SCAN+U is usually too narrow, so it needn't be nearer the real one than the gap without.", "r²SCAN+U can choose the wrong magnetic order, or give one to a crystal that really has none."], "caution": "The crystal's structure or ground state is in some doubt; see the notes after the results.", "structure": {"cell": {"a": 5.249, "c": 6.304}, "sites": [["Rb", "1a", 0, 0, 0], ["Mn", "1d", "1/3", "2/3", 0.5], ["Np", "1f", "2/3", "1/3", 0.5], ["O", "6l", 0.0151, 0.385, 0.6678]], "relaxed_in": "r²SCAN+U (U = 1.7 eV on Mn and 1 eV on Np)", "starting_structure": "a calculated one from the Alexandria database"}, "values": {"filled_shells": {"Rb 4p": {"electrons_per_atom": 6.0, "centre_eV": -8.47, "lower_mark_eV": -8.5, "upper_mark_eV": -8.3}, "Mn 3d": {"electrons_per_atom": 4.8, "centre_eV": -3.8, "lower_mark_eV": -5.2, "upper_mark_eV": -1.1}, "Np 6d": {"electrons_per_atom": 1.7, "centre_eV": -3.73, "lower_mark_eV": -5.0, "upper_mark_eV": -1.9}, "Np 5f": {"electrons_per_atom": 3.5, "centre_eV": -2.19, "lower_mark_eV": -3.9, "upper_mark_eV": -0.7}, "O 2p": {"electrons_per_atom": 4.6, "centre_eV": -2.54, "lower_mark_eV": -4.6, "upper_mark_eV": -0.6}}, "shares_within_0.3_eV_of_the_valence_band_top_percent": {"O 2p": 73, "Mn 3d": 12, "Np 5f": 8, "the rest": 6}, "shares_within_0.3_eV_of_the_conduction_band_bottom_percent": {"Np 5f": 94, "O 2p": 6, "the rest": 1}, "shares_of_the_highest_filled_state_percent": {"O 2p": 72, "Mn 3d": 17, "Np 5f": 4, "the rest": 6}, "shares_of_the_lowest_empty_state_percent": {"Np 5f": 95, "O 2p": 4}, "other_spins_edge_below_the_valence_band_top_eV": 0.32, "other_spins_edge_above_the_conduction_band_bottom_eV": 0.09, "top_and_bottom_have_opposite_spins": false}, "ground_state": {"method": "r²SCAN+U", "program": "dft", "energy_above_hull_meV_per_atom": 125, "magnetic_order": "ferromagnetic", "kind_of_order_is_decided_in_this_method": false}, "notes_on_the_results": {"notes": ["The highest energy at which Rb 4p holds most of the states is −8.32 eV, and the next band begins 2.75 eV above that.", "The remaining notes are on the crystal's structure and ground state.", "The magnetic order is undecided, since the lowest states are too close to rank with confidence."]}, "run_times": {"this_property": ["r²SCAN+U single point with density of states (9 atoms, 144 k-points, 1,296-point k-mesh for the density of states, spin-polarised): 44 s on 16 vCPUs (Intel Xeon)."]}}